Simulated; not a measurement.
{"material": "amorphous SiO₂/largely crystalline HfO₂ with an oxide layer of 75% Pm and 25% Eu", "family": "dipole layers between amorphous silica and largely crystalline hafnia", "design": {"dopant": "Eu", "codopant": "Pm", "share": 75}, "added_cations_1e14_per_cm2": {"Eu": 1.81, "Pm": 5.44}, "method": "Learned potentials made this structure. NEP89 quenched the two films, and PET-MAD relaxed them, and then, with every mass set to 25 u, melted the middle of the stack at 5000 K, held it at 3200 K for 4.5 ps, cooled it to 1400 K in 9 ps and then to 100 K, and relaxed it. r²SCAN in VASP at 420 eV (PAW, Γ point, dipole correction) then relaxed it for up to 12 steps, towards 0.12 eV/Å. Atoms tagged 0 stayed where the potentials put them, and those tagged 2 moved as one body. A threshold shift is the vacuum step of a blank, which is the same stack with a layer of HfO₂, less this stack's. The learned potential is poor for open 4f shells, so it melted Y in place of Eu, and only the DFT relaxation tells the two apart. There Eu is trivalent, with its 4f electrons held in the core, so their levels are left out of the gap. The learned potential is poor for open 4f shells, so it melted La in place of Pm, and only the DFT relaxation tells the two apart. There Pm is trivalent, with its 4f electrons held in the core, so their levels are left out of the gap. Our DFT code has no PAW file of Eu, Gd or Yb with 4f in the core, so VASP calculated these cells. The undoped ones are our DFT code's.", "check_against_measurements": "This method missed its check: for six elements, differences between mean shifts were 0.32 V off, where 0.25 was allowed and predicting no change gives 0.44. That supports a large change's direction, and not its size. The other quantities are unchecked. No measured shift was compared for Eu. No measured shift was compared for Pm.", "limits": "There is no silicon channel, gate metal or fixed charge, and the layer was put at the interface by hand. The potentials have no explicit long-range electrostatics. PET-MAD's energies favour large dipoles more than r²SCAN's do, so it probably exaggerates differences between layers. The slab's free faces can set its gap. The melt's height is fixed by an assumed volume for each oxide, which the added thickness mostly repeats.", "note": "This is one small glass. Its step scatters from glass to glass by 0.6 to 1.2 V, depending on the layer, so only the mean of many is a prediction. A state's shares are of its weight inside VASP's PAW spheres, and another division would give other shares.", "caution": "Some of these results are doubtful; see the notes after them.", "zero_of_the_shifts": "The blank only adds HfO₂ to HfO₂, which should shift nothing, yet its vacuum step lies 0.26 ± 0.05 V from that of the stack with no layer, for an unknown cause. So the zero of these shifts is unsure by about that much, and those from the blank were mostly more negative than the measured ones.", "threshold_shift_of_all_cells_V": {"mean": -0.5, "standard_error": 0.063, "cells": 128, "mean_from_the_stack_with_no_layer": -0.236}, "r2SCAN": {"vacuum_step_hafnia_less_silica_eV": -1.485, "slab_gap_eV": 3.856, "highest_filled_state_shares": {"O": 0.98, "Si": 0.01, "Hf": 0.0, "Pm": 0.01, "Eu": 0.0}, "lowest_empty_state_shares": {"O": 0.14, "Si": 0.0, "Hf": 0.86, "Pm": 0.0, "Eu": 0.0}, "threshold_shift_V": -0.518, "largest_force_left_eV_per_angstrom": 0.058, "dopants": {"Eu": {"effective_coordination_number": 6.03, "oxygen_bond_angstrom": 2.323, "share_of_its_oxygens_on_Si": 0.69, "share_of_its_oxygens_on_Hf": 0.46}, "Pm": {"effective_coordination_number": 5.64, "oxygen_bond_angstrom": 2.379, "share_of_its_oxygens_on_Si": 0.58, "share_of_its_oxygens_on_Hf": 0.46}}, "Si_O_Si_bridges": 39, "oxygens_on_one_Si": 18, "O_O_bonds": 0}, "structure_from_the_learned_potentials": {"cell_angstrom": [10.5, 10.5, 30.0], "elements": "O O Si O Si Si Si O O O O Si O O O O O O O Si O Si O Si O Si Si O O Si O Si O O O O O Si O O Si O Si Si O O Si O O O O Si Si O O O Si O Si O O O O O O O O Si O Si Si O Hf O O Hf O Hf O O Hf O Hf O O O O O Hf Hf O O Hf O O O O Hf O O Hf O O O O O O O Hf Hf O O O O Hf O Hf O Hf Hf O O Hf Hf Hf O O Hf O O Hf O Hf O O O O Hf O Hf O O O O Pm Pm O O O O Eu Pm O O O Pm O Pm O Eu O O O Pm", "tags": "01110001101101101001010101101101101111000100010111111011000110001001110122111111122221211221121121211211112212212122222112221121222221112211212111111111111111111111", "positions_angstrom": [[1.367, 3.552, 9.272], [0.98, 6.168, 13.397], [6.733, 5.048, 9.826], [3.422, 6.066, 12.514], [2.68, 0.043, 7.477], [1.785, 3.06, 7.776], [7.221, 2.867, 6.161], [4.485, 0.308, 13.32], [0.201, 0.133, 11.914], [1.906, 1.447, 7.709], [5.365, 0.085, 10.853], [6.265, 6.897, 14.399], [5.672, 4.278, 8.864], [8.674, 8.478, 16.997], [5.613, 7.146, 12.972], [3.459, 10.0, 8.823], [3.902, 3.329, 13.807], [0.466, 3.497, 6.85], [2.461, 7.602, 8.802], [2.791, 2.722, 12.793], [6.526, 1.433, 5.759], [9.971, 7.877, 17.748], [8.234, 2.994, 7.513], [7.003, 10.448, 10.708], [9.153, 5.465, 6.783], [4.681, 6.747, 11.716], [7.962, 9.528, 13.68], [6.089, 9.77, 6.993], [7.74, 1.39, 10.645], [4.022, 0.37, 11.783], [8.081, 5.749, 9.101], [1.024, 9.593, 11.075], [1.736, 3.69, 11.972], [5.876, 3.805, 6.374], [2.633, 10.04, 11.393], [0.945, 8.08, 11.738], [5.71, 5.96, 10.731], [0.757, 3.969, 10.703], [10.291, 7.312, 8.096], [7.688, 7.738, 7.571], [4.943, 3.433, 7.684], [7.369, 0.244, 14.583], [8.811, 6.591, 7.904], [9.366, 3.856, 6.631], [3.839, 0.305, 6.329], [4.015, 7.976, 10.892], [5.399, 0.698, 6.726], [0.493, 5.578, 10.771], [9.225, 6.672, 12.496], [10.303, 1.14, 15.565], [3.25, 7.494, 18.864], [0.225, 6.642, 11.975], [7.257, 4.404, 15.889], [5.242, 8.067, 8.783], [7.352, 3.958, 10.828], [1.769, 1.896, 13.747], [3.756, 8.474, 9.355], [8.5, 3.417, 5.241], [6.584, 8.789, 8.161], [2.6, 8.11, 14.228], [8.153, 3.052, 15.68], [1.533, 9.385, 7.18], [3.312, 3.668, 7.474], [7.314, 9.8, 9.21], [7.527, 9.695, 12.095], [0.505, 9.265, 9.573], [5.182, 1.82, 7.916], [8.322, 2.759, 11.299], [8.164, 2.649, 12.903], [2.538, 6.54, 13.834], [1.046, 8.33, 8.359], [9.872, 3.143, 10.964], [8.474, 9.569, 23.225], [4.976, 0.504, 24.752], [7.254, 5.555, 14.593], [1.251, 1.329, 17.061], [9.025, 1.545, 20.636], [5.463, 10.154, 19.239], [8.312, 6.59, 20.839], [4.41, 6.596, 20.924], [10.354, 3.187, 20.603], [10.221, 5.437, 22.943], [1.469, 4.318, 23.228], [3.224, 0.181, 22.94], [3.222, 5.428, 22.934], [6.368, 6.153, 19.157], [10.224, 0.186, 22.932], [1.307, 9.494, 21.139], [0.387, 5.033, 17.279], [6.723, 6.904, 24.325], [1.471, 0.503, 24.753], [2.099, 10.25, 16.285], [3.054, 8.507, 20.559], [1.469, 2.945, 24.703], [2.919, 2.099, 18.059], [9.973, 5.086, 15.509], [4.968, 2.946, 24.707], [8.05, 5.094, 19.243], [3.221, 2.902, 22.747], [3.366, 10.3, 19.516], [7.086, 2.2, 20.414], [8.47, 5.756, 24.759], [2.217, 5.183, 18.075], [1.402, 4.355, 21.066], [1.486, 6.941, 20.736], [10.485, 8.768, 19.007], [10.222, 8.159, 22.746], [6.722, 8.158, 22.742], [6.279, 7.35, 20.812], [10.223, 6.907, 24.331], [4.972, 5.755, 24.748], [2.79, 5.77, 15.234], [10.224, 2.91, 22.745], [8.463, 4.012, 21.059], [3.223, 6.901, 24.321], [3.222, 8.154, 22.738], [10.224, 1.653, 24.326], [6.724, 0.185, 22.935], [6.723, 1.651, 24.33], [3.252, 1.964, 20.026], [8.957, 9.351, 21.065], [8.474, 0.503, 24.753], [1.472, 9.568, 23.224], [3.223, 1.651, 24.331], [10.052, 7.594, 20.757], [7.094, 0.809, 18.85], [8.472, 8.198, 24.698], [2.874, 5.55, 19.991], [4.972, 8.196, 24.696], [8.474, 2.945, 24.7], [4.972, 4.313, 23.228], [6.723, 5.433, 22.936], [8.473, 4.32, 23.23], [5.194, 1.427, 20.485], [5.218, 9.32, 17.422], [9.936, 3.948, 18.743], [1.475, 8.197, 24.697], [4.974, 9.567, 23.224], [5.015, 9.139, 21.095], [10.33, 0.08, 20.166], [1.475, 5.756, 24.754], [1.164, 3.305, 16.389], [6.718, 2.906, 22.749], [6.967, 3.455, 18.995], [6.0, 2.107, 13.839], [8.304, 0.794, 16.771], [1.215, 1.66, 20.425], [7.371, 8.114, 14.417], [7.69, 5.379, 17.108], [5.354, 7.0, 15.715], [6.641, 7.591, 17.485], [3.184, 8.2, 16.627], [10.258, 0.775, 18.241], [0.536, 7.316, 16.661], [6.794, 8.644, 19.414], [1.233, 10.125, 13.993], [3.601, 1.953, 11.579], [3.548, 3.953, 16.362], [5.78, 3.721, 15.823], [9.427, 6.974, 14.622], [9.512, 9.206, 14.04], [9.671, 6.481, 18.61], [3.893, 3.84, 20.056], [10.19, 3.106, 14.27]]}, "structure_after_r2SCAN": {"cell_angstrom": [10.5, 10.5, 30.0], "elements": "O O Si O Si Si Si O O O O Si O O O O O O O Si O Si O Si O Si Si O O Si O Si O O O O O Si O O Si O Si Si O O Si O O O O Si Si O O O Si O Si O O O O O O O O Si O Si Si O Hf O O Hf O Hf O O Hf O Hf O O O O O Hf Hf O O Hf O O O O Hf O O Hf O O O O O O O Hf Hf O O O O Hf O Hf O Hf Hf O O Hf Hf Hf O O Hf O O Hf O Hf O O O O Hf O Hf O O O O Pm Pm O O O O Eu Pm O O O Pm O Pm O Eu O O O Pm", "tags": "01110001101101101001010101101101101111000100010111111011000110001001110122111111122221211221121121211211112212212122222112221121222221112211212111111111111111111111", "positions_angstrom": [[1.367, 3.552, 9.272], [0.966, 6.198, 13.25], [6.736, 5.051, 9.815], [3.466, 6.053, 12.495], [2.68, 0.043, 7.477], [1.785, 3.06, 7.776], [7.221, 2.867, 6.161], [4.608, 0.412, 13.246], [0.208, 0.182, 11.864], [1.906, 1.447, 7.709], [5.37, 0.133, 10.769], [6.243, 6.885, 14.242], [5.672, 4.278, 8.864], [8.824, 8.668, 16.746], [5.656, 7.252, 12.825], [3.459, 10.0, 8.823], [3.901, 3.299, 13.818], [0.466, 3.497, 6.85], [2.461, 7.602, 8.802], [2.807, 2.72, 12.759], [6.526, 1.433, 5.759], [10.096, 7.969, 17.454], [8.234, 2.994, 7.513], [7.006, 10.488, 10.676], [9.153, 5.465, 6.783], [4.674, 6.76, 11.653], [7.936, 9.554, 13.64], [6.089, 9.77, 6.993], [7.777, 1.414, 10.598], [4.063, 0.443, 11.731], [8.081, 5.749, 9.101], [1.062, 9.654, 11.044], [1.742, 3.735, 11.988], [5.876, 3.805, 6.374], [2.666, 10.104, 11.385], [1.014, 8.132, 11.689], [5.685, 5.959, 10.677], [0.778, 4.003, 10.7], [10.291, 7.312, 8.096], [7.688, 7.738, 7.571], [4.943, 3.433, 7.684], [7.368, 0.263, 14.572], [8.811, 6.591, 7.904], [9.366, 3.856, 6.631], [3.839, 0.305, 6.329], [3.988, 7.999, 10.884], [5.399, 0.698, 6.726], [0.551, 5.616, 10.661], [9.227, 6.762, 12.274], [10.39, 1.14, 15.358], [3.269, 7.562, 18.505], [0.251, 6.709, 11.829], [7.312, 4.397, 15.701], [5.242, 8.067, 8.783], [7.362, 3.976, 10.824], [1.78, 1.817, 13.625], [3.756, 8.474, 9.355], [8.5, 3.417, 5.241], [6.584, 8.789, 8.161], [2.577, 8.155, 14.083], [8.196, 3.024, 15.536], [1.533, 9.385, 7.18], [3.312, 3.668, 7.474], [7.314, 9.8, 9.21], [7.492, 9.735, 12.071], [0.505, 9.265, 9.573], [5.182, 1.82, 7.916], [8.323, 2.775, 11.293], [8.137, 2.627, 12.89], [2.502, 6.572, 13.74], [1.046, 8.33, 8.359], [9.886, 3.202, 11.034], [8.508, 9.588, 22.844], [5.01, 0.524, 24.372], [7.223, 5.534, 14.377], [1.383, 1.386, 16.817], [9.059, 1.604, 20.263], [5.479, 10.266, 18.893], [8.364, 6.667, 20.494], [4.47, 6.7, 20.557], [10.397, 3.226, 20.237], [10.256, 5.456, 22.563], [1.504, 4.337, 22.848], [3.258, 0.2, 22.56], [3.257, 5.448, 22.554], [6.456, 6.26, 18.799], [10.258, 0.205, 22.552], [1.351, 9.513, 20.802], [0.535, 5.086, 16.958], [6.758, 6.924, 23.945], [1.506, 0.522, 24.373], [2.171, 10.272, 16.079], [3.102, 8.562, 20.192], [1.504, 2.964, 24.323], [3.03, 2.218, 17.82], [10.036, 4.99, 15.248], [5.003, 2.966, 24.327], [8.132, 5.191, 18.919], [3.256, 2.922, 22.366], [3.4, 10.398, 19.231], [7.138, 2.286, 20.046], [8.505, 5.776, 24.379], [2.33, 5.149, 17.85], [1.452, 4.369, 20.718], [1.548, 6.974, 20.404], [10.64, 8.851, 18.698], [10.257, 8.179, 22.366], [6.757, 8.177, 22.362], [6.336, 7.442, 20.43], [10.258, 6.926, 23.951], [5.008, 5.774, 24.368], [2.7, 5.811, 15.154], [10.258, 2.929, 22.365], [8.531, 4.07, 20.706], [3.258, 6.921, 23.941], [3.258, 8.173, 22.358], [10.259, 1.672, 23.946], [6.759, 0.205, 22.555], [6.758, 1.67, 23.95], [3.315, 2.06, 19.801], [9.008, 9.384, 20.699], [8.509, 0.522, 24.372], [1.507, 9.587, 22.844], [3.258, 1.671, 23.951], [10.13, 7.638, 20.394], [7.11, 0.917, 18.477], [8.507, 8.218, 24.318], [2.946, 5.589, 19.723], [5.007, 8.216, 24.316], [8.51, 2.964, 24.32], [5.007, 4.333, 22.848], [6.758, 5.452, 22.556], [8.508, 4.339, 22.85], [5.255, 1.499, 20.158], [5.22, 9.447, 17.076], [10.025, 4.052, 18.41], [1.51, 8.216, 24.317], [5.009, 9.587, 22.844], [5.049, 9.209, 20.737], [10.393, 0.135, 19.874], [1.51, 5.775, 24.374], [1.294, 3.328, 16.103], [6.752, 2.926, 22.369], [7.024, 3.577, 18.67], [6.042, 2.094, 13.881], [8.459, 0.843, 16.573], [1.269, 1.704, 20.135], [7.328, 8.132, 14.399], [7.824, 5.464, 16.806], [5.266, 6.955, 15.515], [6.746, 7.747, 17.117], [3.288, 8.29, 16.345], [10.363, 0.873, 17.976], [0.609, 7.337, 16.353], [6.817, 8.781, 19.072], [1.153, 10.114, 13.917], [3.618, 2.017, 11.512], [3.605, 4.023, 16.153], [5.826, 3.727, 15.697], [9.417, 6.939, 14.453], [9.493, 9.236, 13.94], [9.754, 6.583, 18.308], [4.018, 3.919, 19.915], [10.236, 3.034, 14.116]]}, "notes_on_the_results": {"known_limit": "Where our DFT code holds a lanthanide's 4f shell in the core, it uses pslibrary's PAW files with an added f projector. That projector was set by agreement with VASP, so a repeat in VASP isn't wholly independent. "}, "run_times": ["melt and quench of 2 cells with the learned potential PET-MAD, 64 runs (164 atoms): 1,916 to 7,999 s each on 4 vCPUs (AMD EPYC, Intel Xeon).", "r²SCAN relaxation in VASP, 128 runs (164 atoms): 861 to 7,116 s each on 16 vCPUs (AMD EPYC, Intel Xeon).", "HSE06 single point in VASP, 4 runs (164 atoms): 1,146 to 2,007 s each on 16 vCPUs (AMD EPYC)."]}